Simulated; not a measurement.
{"formula": "Cs2LiGaAs2", "space_group": "Ibam", "property": "electric field gradients and quadrupole couplings", "method": {"name": "r²SCAN+rVV10", "program": "dft", "known_error": "In our tests on 74 crystals, 83 quadrupole couplings of various elements lay typically 10% from the measured ones, and within 25% four times in five, though small ones can be far off."}, "notes": ["The gradients are for atoms at rest. Vzz is the tensor's principal value of largest size. A coupling is the size of eQVzz/h, for the isotope's tabulated quadrupole moment Q (Stone, IAEA, INDC(NDS)-0833, 2021).", "The remaining notes are on the crystal's structure and ground state.", "The gap in r²SCAN+rVV10 is typically 20 to 30% too narrow, by our tests."], "values": {"sites": {"Cs": {"Vzz_1e21_V_per_m2": -2.83, "asymmetry": 0.25, "isotope": "133Cs", "quadrupole_coupling_size_MHz": 0.235, "highest_NQR_line_MHz": 0.05}, "Li": {"Vzz_1e21_V_per_m2": 0.132, "asymmetry": 0.37, "isotope": "7Li", "quadrupole_coupling_size_MHz": 0.128, "highest_NQR_line_MHz": 0.065}, "Ga": {"Vzz_1e21_V_per_m2": -0.67, "asymmetry": 0.6, "isotope": "69Ga", "quadrupole_coupling_size_MHz": 2.75, "highest_NQR_line_MHz": 1.46}, "As": {"Vzz_1e21_V_per_m2": -12.1, "asymmetry": 0.24, "Vzz_axis": "at 89° to its shortest bond (to Ga)", "isotope": "75As", "quadrupole_coupling_size_MHz": 91.3, "highest_NQR_line_MHz": 46.1}}}, "structure": {"cell": {"a": 6.477, "b": 16.477, "c": 6.437}, "sites": [["Cs", "8j", 0.2302, 0.1734, 0], ["Li", "4a", 0, 0, 0.25], ["Ga", "4b", 0.5, 0, 0.25], ["As", "8j", 0.2219, 0.4192, 0]], "relaxed_in": "r²SCAN+rVV10", "starting_structure": "a calculated one, made by putting other elements into a structure from the Materials Project or the Crystallography Open Database and relaxing it with the learned potential PET-OMat"}, "ground_state": {"method": "r²SCAN+rVV10", "program": "dft", "energy_above_hull_meV_per_atom": 0, "magnetic_order": "none"}, "notes_on_the_results": {"notes": ["By Löwdin's projections, As's p orbital along the axis of Vzz holds 1.50 electrons, and the two across it 1.22 each on average. These counts move charge from anions to cations, so they compare only between sites with like neighbours, and to about 0.03 electron. In our tests such counts followed large changes of a gradient, but not always those of about 10%."]}, "run_times": {"this_property": ["r²SCAN+rVV10 single point with electric field gradients (12 atoms, 120 k-points): 41 s on 4 vCPUs (Intel Xeon).", "r²SCAN+rVV10 single point (12 atoms, 120 k-points): 55 s on 4 vCPUs (Intel Xeon).", "Together these used 6.4 vCPU-minutes."]}}